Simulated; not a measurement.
{"formula": "NaCeP4O12", "space_group": "P2_1/c", "property": "band gap", "method": {"name": "HSE06, without phonons or spin–orbit coupling", "program": "dft", "known_error": "We have no test on such magnets, and in our tests on 44 magnetic insulators of 3d metals HSE06 missed the measured gap by 0.7 eV on average."}, "notes": ["Coordinates of k are in the reciprocal axes of the conventional cell.", "The remaining notes are on the crystal's structure and ground state.", "r²SCAN+U can choose the wrong magnetic order, or give one to a crystal that really has none."], "caution": "The crystal's structure or ground state is in some doubt; see the notes after the results.", "values": {"band_gap_eV": 4.8, "gap_type": "direct", "valence_top_at": "zone-boundary point k = (0.5, 0, 0)", "conduction_bottom_at": "zone-boundary point k = (0.5, 0, 0)", "least_direct_gap_eV": 4.8, "sizes_of_the_largest_moments_within_atomic_spheres_μB": {"Ce": 0.95}}, "structure": {"cell": {"a": 7.246, "b": 13.168, "c": 12.318, "beta": 125.43}, "sites": [["Na", "4e", 0.0626, 0.2213, 0.0651], ["Ce", "4e", 0.4599, 0.2165, 0.9753], ["P", "4e", 0.0048, 0.5996, 0.2581], ["P", "4e", 0.1203, 0.6148, 0.7354], ["P", "4e", 0.3369, 0.6277, 0.1941], ["P", "4e", 0.422, 0.089, 0.6958], ["O", "4e", 0.0771, 0.5142, 0.7883], ["O", "4e", 0.083, 0.1452, 0.898], ["O", "4e", 0.0949, 0.6226, 0.1697], ["O", "4e", 0.1871, 0.6061, 0.4041], ["O", "4e", 0.1995, 0.1645, 0.2919], ["O", "4e", 0.2156, 0.6895, 0.8458], ["O", "4e", 0.3079, 0.5798, 0.7136], ["O", "4e", 0.3153, 0.7103, 0.1045], ["O", "4e", 0.3381, 0.161, 0.583], ["O", "4e", 0.3453, 0.5224, 0.1321], ["O", "4e", 0.3531, 0.1077, 0.7871], ["O", "4e", 0.4794, 0.132, 0.1607]], "relaxed_in": "r²SCAN+U (U = 1 eV on Ce)", "starting_structure": "a calculated one from the Materials Project"}, "ground_state": {"method": "r²SCAN+U", "program": "dft", "energy_above_hull_meV_per_atom": 0, "band_gap_eV": 2.02, "magnetic_order": "ferromagnetic", "kind_of_order_is_decided_in_this_method": false}, "notes_on_the_results": {"notes": ["Both edges belong to the majority spin.", "The valence bands are as high at Γ, to within 0.01 eV.", "The remaining notes are on the crystal's structure and ground state.", "The magnetic order is undecided, since the lowest states are too close to rank with confidence."]}, "run_times": {"this_property": ["HSE06 single point with band energies (72 atoms, 6 k-points, bands at 6 k-points, spin-polarised): 26 min on 32 vCPUs (AMD EPYC)."]}}